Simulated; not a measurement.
{"formula": "C18H30F2O2P2", "space_group": "P-1", "property": "band gap", "method": {"name": "HSE06, without phonons or spin–orbit coupling, but for the values that name the coupling", "program": "dft", "known_error": ""}, "notes": ["Coordinates of k are in the reciprocal axes of the conventional cell."], "values": {"band_gap_eV": 3.98, "gap_type": "indirect, but nearly direct", "valence_top_at": "zone-boundary point k = (0.5, 0, −0.5)", "conduction_bottom_at": "zone-boundary point k = (−0.5, 0.5, 0.5)", "least_direct_gap_eV": 4.0, "least_direct_gap_at": "zone-boundary point k = (0.5, 0, −0.5)", "band_gap_with_spin_orbit_eV": 3.98}, "structure": {"cell": {"a": 6.894, "b": 8.372, "c": 8.492, "alpha": 95.32, "beta": 101.61, "gamma": 105.68}, "sites": [["C", "2i", 0.0457, 0.457, 0.2804], ["C", "2i", 0.0584, 0.0789, 0.6624], ["C", "2i", 0.0849, 0.0831, 0.3784], ["C", "2i", 0.1381, 0.156, 0.5411], ["C", "2i", 0.24, 0.4086, 0.2657], ["C", "2i", 0.3344, 0.488, 0.1331], ["C", "2i", 0.3907, 0.9485, 0.1759], ["C", "2i", 0.4285, 0.1365, 0.2248], ["C", "2i", 0.419, 0.797, 0.6105], ["H", "2i", 0.0145, 0.5905, 0.6183], ["H", "2i", 0.077, 0.5921, 0.831], ["H", "2i", 0.0797, 0.5938, 0.2999], ["H", "2i", 0.0718, 0.0981, 0.8928], ["H", "2i", 0.2315, 0.4384, 0.0126], ["H", "2i", 0.2883, 0.9017, 0.0545], ["H", "2i", 0.2771, 0.8322, 0.6097], ["H", "2i", 0.3549, 0.4501, 0.3815], ["H", "2i", 0.319, 0.8772, 0.2616], ["H", "2i", 0.3623, 0.6237, 0.1555], ["H", "2i", 0.3762, 0.6605, 0.5815], ["H", "2i", 0.4834, 0.4668, 0.1322], ["H", "2i", 0.4904, 0.2019, 0.1312], ["H", "2i", 0.4849, 0.8508, 0.5138], ["H", "2i", 0.4626, 0.0786, 0.8238], ["P", "2i", 0.1737, 0.1779, 0.2096], ["O", "2i", 0.1278, 0.1662, 0.8152], ["F", "2i", 0.2757, 0.3105, 0.5893]], "relaxed_in": "r²SCAN+rVV10", "starting_structure": "a measured one from the Crystallography Open Database"}, "ground_state": {"method": "r²SCAN+rVV10", "program": "dft", "energy_above_hull_meV_per_atom": 159, "band_gap_eV": 3.18, "magnetic_order": "none"}, "notes_on_the_results": {"notes": ["Spin–orbit coupling doesn't change the gap in r²SCAN on this structure, and so is taken not to change HSE06's.", "The remaining notes are on the crystal's structure and ground state.", "Its volume ends 8% smaller than in the measured structure from which it began. The calculation leaves out thermal and zero-point expansion."]}, "run_times": {"this_property": ["HSE06 single point with band energies (54 atoms, 12 k-points, bands at 7 k-points): 40 s on 16 vCPUs (AMD EPYC).", "r²SCAN single point, 2 runs (54 atoms): 7 s (24 k-points) and 14 s (96 k-points) on 16 vCPUs (AMD EPYC).", "r²SCAN single point with band energies, 3 runs (54 atoms, 24 k-points): from 7 s (bands at 15 k-points) to 16 s (bands at 68 k-points) on 16 vCPUs (AMD EPYC), summing to 38 s.", "r²SCAN+SOC single point with band energies (54 atoms, 24 k-points, with a search for the band edges over many further k-points): 14 s on 16 vCPUs (AMD EPYC).", "Together these used 30 vCPU-minutes.", "Of these, the runs added for a study of the band edges with spin–orbit coupling (methods run: r²SCAN, r²SCAN+SOC) used 19 vCPU-minutes.", "A calculation may also rest on runs that weren't added for it."]}}